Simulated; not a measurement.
{"formula": "EuI2", "space_group": "P2_1/c", "property": "refractive index and optical absorption", "method": {"name": "r²SCAN+rVV10 by independent particles, moved to HSE06's gap, without excitons, local fields, phonons or spin–orbit coupling", "program": "dft", "known_error": "We have no test on magnets, and in our tests on 54 other crystals with direct gaps over 1.2 eV, it missed the refractive index measured below the gap by 3% on average."}, "notes": ["Spin–orbit coupling, which is left out, narrows the band gap by an estimated 0.29 eV, and may move the onsets by as much.", "The onsets share the error of HSE06's gap. In our tests on three rock-salt chalcogenides of divalent europium, HSE06's gap was 1 to 1.5 eV narrower than the measured one, and we have no test on its other compounds.", "Coordinates of k are in the reciprocal axes of the conventional cell.", "The remaining notes are on the crystal's structure and ground state.", "r²SCAN can make the volume of a compound of divalent Eu 5% too small.", "r²SCAN puts europium's filled 4f states too high, so the real gap may be much wider than r²SCAN's.", "With spin–orbit coupling a gap in r²SCAN+rVV10 is usually too narrow, so it needn't be nearer the real one than the gap without.", "r²SCAN+rVV10 can choose the wrong magnetic order, or give one to a crystal that really has none."], "caution": "Some of these results are doubtful; see the notes after them.", "values": {"refractive_index_at_long_wavelengths": 1.97, "electronic_permittivity": 3.87, "refractive_index_at_589_nm": 2.02, "refractive_index_at_589_nm_by_polarisation": {"at 27° from c": 2.01, "at 35° from a": 2.02, "along b": 2.04}, "birefringence_at_long_wavelengths": 0.027, "birefringence_at_589_nm": 0.029, "abbe_number": 23, "onset_of_direct_absorption_at_1_per_μm_eV": 3.56, "onset_above_band_gap_eV": 0.09, "onset_of_direct_absorption_at_10_per_μm_eV": 3.76, "direct_absorption_at_589_nm_per_μm": 0, "efficiency_of_an_ideal_solar_cell_0.5_μm_thick_by_direct_absorption_percent": 1.0}, "structure": {"cell": {"a": 7.501, "b": 8.219, "c": 7.823, "beta": 97.83}, "sites": [["Eu", "4e", 0.2106, 0.055, 0.3079], ["I", "4e", 0.0816, 0.7266, 0.5033], ["I", "4e", 0.4008, 0.1072, 0.7172]], "relaxed_in": "r²SCAN+rVV10", "starting_structure": "a measured one from the Crystallography Open Database"}, "ground_state": {"method": "r²SCAN+rVV10", "program": "dft", "energy_above_hull_meV_per_atom": 0, "magnetic_order": "ferromagnetic"}, "notes_on_the_results": {"notes": ["Every transition is moved up by 2.11 eV, which makes the least direct gap 3.52 eV, as in HSE06. The band gap in HSE06 is 3.47 eV, and without phonons nothing is absorbed between the two.", "The transition across r²SCAN+rVV10's least direct gap, at the zone-boundary point k = (0.5, 0, 0), is weak: its Kane energy 2|p|²/m is 0.23 eV, as a mean over polarisations. That is summed over the 28 transitions within about 0.03 eV of the lowest. No transition at that point up to 3.0 eV higher has a mean Kane energy of 1 eV.", "The polarisations' onsets lie close together: their spread, from where one reaches 1 per μm to where all do, is 0.07 eV.", "Up to 11 eV, the mean ε₂, smoothed by 0.1 eV, has peaks of 1.5 at 3.9 eV, 0.85 at 5.0 eV and 7.7 at 8.4 eV.", "The shift exceeds the gap that it corrects, so the strength of the absorption near the edge is uncertain. Where that absorption is strong, the index is uncertain too, even at long wavelengths. In a magnet one shift for all transitions is crude, and those within an ion's own shell, which colour many such crystals, are missing. If p, d or f levels of I form a band edge, spin–orbit coupling mixes them, which can brighten a weak or forbidden transition, though not one that parity forbids. r²SCAN+rVV10 misplaces the f levels of Eu, so the transitions from or to them are unreliable."]}, "run_times": {"this_property": ["HSE06 single point with band energies (12 atoms, 16 k-points, bands at 6 k-points, spin-polarised): 53 s on 16 vCPUs (AMD EPYC).", "r²SCAN+rVV10 single point with independent-particle optics (12 atoms, 128 k-points, 244 bands, k·p interpolation between the k-points, spin-polarised): 3.4 min on 16 vCPUs (AMD EPYC).", "r²SCAN+rVV10 single point with independent-particle optics (12 atoms, 128 k-points, 1 k-point for the optics, 70 empty bands, spin-polarised): 1.9 min on 16 vCPUs (AMD EPYC).", "Together these used 99 vCPU-minutes."]}}